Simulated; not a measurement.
{"formula": "ZrTi5C6", "space_group": "C2/m", "property": "orbital make-up of the electronic states", "method": {"name": "r²SCAN, with Löwdin's projections of the states", "program": "our DFT code", "known_error": "In our tests on 61 crystals, our DFT code and VASP agreed within 0.05 eV on a centre and 1 point on a share nine times in ten, but another choice of orbitals often changes a share by 10 to 60% of itself, and typically moves a centre by 0.1 eV, or by 0.3 for an early metal's d and 0.7 for a metal's p."}, "notes": ["Our DFT code projects the states on free atoms' orbitals, made orthogonal by Löwdin's method, and our own script averages over energy, so counts and shares are approximate.", "A shell's centre is the mean energy of the middle 80% of its filled states, over all its element's atoms, and its marks are the means around their 10% and 90% points. Its count includes its share of the bonds, so a formally empty shell has one too.", "Energies are from the Fermi level, and states are counted down to −17 eV. A shell may have gaps between its marks, so its centre is a mean and needn't be a level. Weight in a distant band can pull a mark far out, and the centre too.", "Densities of states are of both spins, and are converged to about 5%, except beside narrow peaks and in dips. Those at the Fermi level are averaged over about 0.1 eV, so beside a steep edge they take in its tail.", "The rest of the states lies in shells that aren't named, such as most elements' outer s, or in no orbital, as between the atoms. Most metals' empty p shells aren't projected on, so their neighbours' counts and shares take in part of that weight."], "values": {"filled_shells": {"Zr 4d": {"electrons_per_atom": 2.9, "centre_eV": null, "lower_mark_eV": null, "upper_mark_eV": -1.5}, "Ti 3d": {"electrons_per_atom": 2.7, "centre_eV": null, "lower_mark_eV": null, "upper_mark_eV": -1.3}, "C 2p": {"electrons_per_atom": 3.3, "centre_eV": -2.94, "lower_mark_eV": -4.6, "upper_mark_eV": -1.3}}, "states_at_the_fermi_level_per_eV_per_atom": 0.13, "mean_states_per_eV_per_atom_in_ranges_from_the_fermi_level": {"−1.5 to 0 eV": 0.25, "−0.3 to 0 eV": 0.12, "0 to 0.3 eV": 0.14, "0 to 1.5 eV": 0.25}, "shares_at_the_fermi_level_percent": {"C 2p": 53, "Ti 3d": 38, "Zr 4d": 6, "the rest": 3}, "states_at_the_fermi_level_per_eV_per_atom_of_its_element": {"Zr 4d": 0.09, "Ti 3d": 0.12, "C 2p": 0.14}}, "structure": {"cell": {"a": 5.391, "b": 9.336, "c": 5.389, "beta": 109.48}, "sites": [["Zr", "2a", 0, 0, 0], ["Ti", "2d", 0, 0.5, 0.5], ["Ti", "4g", 0, 0.3334, 0], ["Ti", "4h", 0, 0.1674, 0.5], ["C", "4i", 0.2571, 0, 0.745], ["C", "8j", 0.2437, 0.329, 0.744]], "relaxed_in": "r²SCAN", "starting_structure": "a calculated one from the Alexandria database"}, "ground_state": {"method": "r²SCAN", "program": "our DFT code", "energy_above_hull_meV_per_atom": 45, "magnetic_order": "none"}, "notes_on_the_results": {"notes": ["Part of Zr 4d lies far down, among the s bands, which pull its lower mark down to −10.5 eV, and can pull its centre too, which comes out at −3.93 eV, so neither is given as a value.", "Part of Ti 3d lies far down, among the s bands, which pull its lower mark down to −8.0 eV, and can pull its centre too, which comes out at −2.99 eV, so neither is given as a value.", "Within 1.5 eV of the Fermi level the density of states, per eV and atom and averaged over about 0.1 eV, is highest (0.48) at the lower end of that range. Within 1.5 eV of the Fermi level it is lowest (0.11) at −0.20 eV."]}, "run_times": {"this_property": ["Our DFT code, r²SCAN single point with density of states (12 atoms, 448 k-points, 2,925-point k-mesh for the density of states): 39 s on 16 vCPUs (AMD EPYC)."]}}